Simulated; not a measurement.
{"property": "how strain changes a hop's barrier", "host": "3C-SiC", "formula": "SiC", "defect": "an interstitial Pt", "symbol": "Pt_i", "method": "Plane-wave PAW DFT, in a supercell of 256 sites with one k-point away from Γ, Gaussian smearing of 0.01 eV and no symmetry, at 0 K and without vibrations, dispersion or spin–orbit coupling. The starts are the lowest form and the highest saddle of the lowest path for long-range travel that a search with elastic bands had found in r²SCAN, without strain and with an older build. r²SCAN relaxed the atoms to 0.005 eV/Å without strain, and to 0.01 at each strain of the series. The saddle, to twice those forces, came from a minimum-mode search that tested its curvature and order once but not its ends, and was mostly followed by relaxations across that mode and our own Newton steps along it. HSE06 and PBEsol each moved the atoms again, without strain. Each method has its own lattice and elastic constants, and its cutoff's middle is 570 eV in r²SCAN, 390 eV in HSE06 and 390 eV in PBEsol. Each relaxed cell was searched for lower electronic states. A strained one starts from the unstrained structure and magnetic order, so another form may come lower under strain. Dipoles come from the stress less the perfect supercell's, averaged over the defect's own symmetry. Charged formation energies have Kumagai and Oba's correction, with r²SCAN's static permittivity and its slope in the strain. Their dipoles take the band edge's own slope, in place of the program's estimated offset. A barrier is a plain difference of energies.", "known_error": "This kind missed its check against measurements. The main methods missed five measured migration volumes, all small, by 93% of their mean size on average. Only one was in a host with a gap, germanium, where r²SCAN has the right sign but over twice the size. No saddle's anisotropy was checked. A migration volume can depend on the supercell's size, mostly in oxides and Ge. In r²SCAN a larger supercell changed 13 of 77 migration volumes by over 10% and 0.5 Å³, with a median of 19% among those. Ten of them were among the 32 in oxides, and two among the five in Ge.", "definitions": "Strain and stress are positive in tension. The conventional cell's a lies along x and its b in the plane of x and y, and tensors are listed as xx, yy, zz, yz, xz and xy. The elastic dipole is minus the formation energy's slope in the strain, with the atoms' chemical potentials fixed. The relaxation volume is that energy's slope in the pressure, where 1 Å³ is 6.24 meV/GPa. It's the crystal's change of volume at a fixed number of sites. An atom's listed neighbours are only its nearest, and may leave out bonds that are over about a tenth longer. A charged defect's values depend on where its electrons go, and have the Fermi level tied to the valence band's top unless they name the conduction band. Where a strain splits either edge, dipoles and slopes take its mean. The barrier is the saddle's energy over the lowest form's, which needn't lie beside it, and leaves out the defect's formation. The migration dipole is the saddle's less the mean over the lowest form's orientations, and a positive migration volume means that pressure raises the barrier. Under biaxial strain the crystal is a film on the named plane with a free face, and under uniaxial stress a bar along the named direction with free sides, both by linear elasticity. Slopes are for the printed orientation under each equivalent plane or direction. The series takes at each sign the one that lowers the energy most, as if the defect could turn, and does so for the form and the saddle separately, so it gives the easiest copy of this hop, which needn't be enough for long-range travel. The barrier's slopes hold only while a strain splits the lowest form's orientations by less than kT.", "notes": ["In its lowest form the added Pt has taken a site of C, and the lattice nearby has made room for the C that it ousted.", "Another path's top lay within 0.15 eV of this saddle, and could come lower under strain.", "This charge needn't be the stable one at a given Fermi level.", "The series changes the barrier by more than the margin at which the search met another saddle on this path. No such rival was strained, so at the larger strains this needn't be the barrier to travel."], "host_crystal": {"space_group": "F-43m", "a_b_c_Å": {"r²SCAN": [4.357, 4.357, 4.357], "HSE06": [4.349, 4.349, 4.349], "PBEsol": [4.356, 4.356, 4.356]}, "volume_per_atom_Å3": {"r²SCAN": 10.34, "HSE06": 10.28, "PBEsol": 10.33}, "bulk_modulus_GPa": {"r²SCAN": 226, "HSE06": 232, "PBEsol": 221}, "elastic_constants_in_r²SCAN_GPa": {"C11": 413, "C12": 133, "C44": 260}, "band_gap_eV": {"r²SCAN": 1.72, "HSE06": 2.22, "PBEsol": 1.24}, "gap_under_pressure_meV_per_GPa": {"r²SCAN": -2.8, "HSE06": -2.6, "PBEsol": -4.0}}, "lowest_form": {"charge": 2, "net_spin_μB": 0, "structure_in_r²SCAN": {"point_group_within_0.04_Å": "m", "in_words": "One Pt has 4 Si at 2.24 to 2.26 Å and 1 C at 2.30 Å, and lies 0.32 Å from a site of C, which in the perfect crystal has 4 neighbours at a mean 1.89 Å. One C has 1 C at 1.35 Å and 2 Si at 1.90 Å, and lies 0.65 Å from a site of C, which in the perfect crystal has 4 neighbours at a mean 1.89 Å. One C has 1 C at 1.35 Å and 2 Si at 1.73 to 1.78 Å, and lies 0.76 Å from a site of C, which in the perfect crystal has 4 neighbours at a mean 1.89 Å. The host's other largest moves are Si by 0.68 Å and Si by 0.43 Å.", "nearest_atoms_Å": ["Pt -1.25 -1.25 0.04", "C 0.34 0.34 0.52", "C 0.92 0.91 -0.56", "Si 2.06 2.05 -1.18", "Si -0.13 -0.14 -1.54", "Si 1.82 -0.49 1.38", "Si -0.49 1.82 1.38", "Si -0.24 -2.73 1.40", "Si -2.73 -0.24 1.40", "Si -2.67 -2.67 -1.01"]}, "Bader_charges_and_volumes_in_r²SCAN": "Pt -1.89 e and 22.8 Å³; C -1.37 e and 11.0 Å³; C -1.47 e and 11.3 Å³; the perfect host's C -2.89 e and 16.5 Å³; the perfect host's Si +2.89 e and 4.2 Å³", "elastic_dipole_eV": {"r²SCAN": [32.3, 32.3, 37.3, -6.8, -6.8, 5.4], "HSE06": [31.8, 31.8, 36.4, -6.8, -6.8, 5.6], "PBEsol": [30.5, 30.5, 34.8, -6.0, -6.0, 5.0]}, "relaxation_volume_Å3": {"r²SCAN": 24.0, "HSE06": 23.0, "PBEsol": 23.1}, "relaxation_volume_with_the_Fermi_level_at_the_conduction_band_Å3": {"r²SCAN": 23.1, "HSE06": 22.2, "PBEsol": 21.9}}, "saddle": {"charge": 2, "net_spin_μB": 0, "structure_in_r²SCAN": {"point_group_within_0.04_Å": "1", "in_words": "One Pt has 1 C at 2.06 Å, 3 Si at 2.17 to 2.28 Å and 1 C at 2.34 Å, and lies 0.76 Å from a site of C, which in the perfect crystal has 4 neighbours at a mean 1.89 Å. One C lies between the sites, with 1 C at 1.63 Å, 1 Si at 1.71 Å, 1 Si at 1.94 Å and 1 Pt at 2.06 Å. The host's other largest moves are Si by 0.53 Å, Si by 0.44 Å, Si by 0.41 Å and Si by 0.38 Å.", "nearest_atoms_Å": ["C -0.50 0.90 0.08", "Pt 0.50 -0.90 -0.08", "C -1.94 1.67 0.01", "Si -0.98 0.81 1.72", "Si 1.12 1.11 -0.96", "Si 1.35 -1.66 1.76", "Si -1.31 -1.66 -1.10", "C 2.20 -2.49 0.22"]}, "Bader_charges_and_volumes_in_r²SCAN": "Pt -1.01 e and 19.2 Å³; C -1.61 e and 11.0 Å³", "elastic_dipole_eV": {"r²SCAN": [15.4, 24.8, 42.9, -6.1, 9.3, 13.6], "HSE06": [14.0, 23.5, 42.1, -7.3, 10.1, 14.0], "PBEsol": [14.7, 22.4, 40.0, -6.6, 9.4, 13.7]}, "relaxation_volume_Å3": {"r²SCAN": 19.6, "HSE06": 18.3, "PBEsol": 18.6}, "relaxation_volume_with_the_Fermi_level_at_the_conduction_band_Å3": {"r²SCAN": 18.7, "HSE06": 17.5, "PBEsol": 17.3}}, "hop": {"largest_moves_between_its_ends": "C by (-1.7, 1.0, 0.6) Å, Pt by (-0.9, 1.2, 0.9) Å and Si by (-0.1, 0.1, 1.0) Å", "barrier_eV": {"r²SCAN": 2.31, "HSE06": 2.02, "PBEsol": 1.95}, "migration_dipole_eV": {"r²SCAN": [-18.5, -9.2, 8.9, -6.1, 9.3, 13.6], "HSE06": [-19.3, -9.9, 8.7, -7.3, 10.1, 14.0], "PBEsol": [-17.2, -9.6, 8.1, -6.6, 9.4, 13.7]}, "migration_volume_Å3": {"r²SCAN": -4.4, "HSE06": -4.7, "PBEsol": -4.5}, "slopes_of_the_barrier": {"meV_per_%_of_biaxial_strain": {"(0 0 1)": {"r²SCAN": 335, "HSE06": 351, "PBEsol": 325}, "(0 1 0)": {"r²SCAN": 37, "HSE06": 39, "PBEsol": 24}, "(1 0 0)": {"r²SCAN": -117, "HSE06": -119, "PBEsol": -106}}, "meV_per_%_of_strain_under_uniaxial_stress": {"[1 1 0]": {"r²SCAN": 50, "HSE06": 53, "PBEsol": 44}, "[1 -1 0]": {"r²SCAN": 305, "HSE06": 318, "PBEsol": 301}, "[1 0 -1]": {"r²SCAN": 107, "HSE06": 116, "PBEsol": 102}, "[0 1 1]": {"r²SCAN": -5, "HSE06": 6, "PBEsol": 6}, "[0 1 -1]": {"r²SCAN": -120, "HSE06": -132, "PBEsol": -119}, "[1 0 1]": {"r²SCAN": -68, "HSE06": -74, "PBEsol": -76}}}, "classical_rates_with_an_assumed_prefactor_of_1e13_per_s": {"at_400_°C": {"log10_of_hops_per_s": {"r²SCAN": -4.3, "HSE06": -2.2, "PBEsol": -1.6}, "factor_at_1_GPa_of_pressure": {"r²SCAN": 1.6, "HSE06": 1.7, "PBEsol": 1.6}, "range_of_the_methods_in_decades": 2.7}, "at_1000_°C": {"log10_of_hops_per_s": {"r²SCAN": 3.8, "HSE06": 5.0, "PBEsol": 5.3}, "factor_at_1_GPa_of_pressure": {"r²SCAN": 1.3, "HSE06": 1.3, "PBEsol": 1.3}, "range_of_the_methods_in_decades": 1.4}}}, "agreement_of_the_methods": "Each of the defect's volumes and slopes has 3 methods. Of the 13 that aren't close to zero, they agree on every sign, and their range is a median 7% of the largest size.", "series_in_r²SCAN": {"hydrostatic_pressure": {"volume_change_%": [-1.5, 0.0, 1.5], "pressure_GPa": [3.51, 0.0, -3.29], "lowest_form": {"mean_distance_from_Pt_to_its_4_nearest_Si_Å": [2.242, 2.249, 2.257]}, "saddle": {"mean_distance_from_Pt_to_its_1_nearest_C_Å": [2.06, 2.063, 2.066]}, "barrier_eV": [2.217, 2.313, 2.405]}, "biaxial_strain_on_(0 0 1)_unless_another_is_named": {"strain_%": [-2.0, -1.0, 0.0, 1.0, 2.0], "stress_GPa": [-9.86, -4.76, 0.0, 4.44, 8.6], "volume_change_per_unit_strain": 1.35, "lowest_form": {"plane": ["(0 0 1)", "(0 0 1)", null, "(0 1 0)", "(0 1 0)"], "mean_distance_from_Pt_to_its_4_nearest_Si_Å": [2.237, 2.243, 2.249, 2.257, 2.265]}, "saddle": {"plane": ["(0 0 1)", "(0 0 1)", null, "(1 0 0)", "(1 0 0)"], "mean_distance_from_Pt_to_its_1_nearest_C_Å": [2.076, 2.072, 2.063, 2.076, 2.09]}, "barrier_eV": [1.719, 2.024, 2.313, 2.223, 2.134]}, "uniaxial_stress_along_[1 1 0]_unless_another_is_named": {"strain_%": [-1.0, 0.0, 1.0], "stress_GPa": [-5.02, 0.0, 4.75], "volume_change_per_unit_strain": 0.72, "lowest_form": {"direction": ["[1 -1 0]", null, "[1 0 -1]"], "mean_distance_from_Pt_to_its_4_nearest_Si_Å": [2.245, 2.249, 2.253]}, "saddle": {"direction": ["[1 -1 0]", null, "[0 1 -1]"], "mean_distance_from_Pt_to_its_1_nearest_C_Å": [2.061, 2.063, 2.095]}, "barrier_eV": [2.085, 2.313, 2.276]}}, "run_times": ["r²SCAN relaxation and search for lower states of the perfect supercell, in the DFT code (256 atoms): 160 s on 8 vCPUs (AMD EPYC).", "r²SCAN relaxation and search for lower states, in the DFT code (257 atoms): 550 s on 8 vCPUs (Intel Xeon).", "r²SCAN relaxations and searches for lower states under strain of the perfect supercell, in the DFT code, 7 runs (256 atoms): 246 to 801 s each on 8 vCPUs (AMD EPYC).", "r²SCAN relaxations and searches for lower states under strain, in the DFT code (257 atoms): 4,140 s on 8 vCPUs (AMD EPYC 9755).", "r²SCAN saddle search and search for lower states, in the DFT code (257 atoms): 1,655 s on 8 vCPUs (Intel Xeon).", "r²SCAN saddle searches and searches for lower states under strain, in the DFT code (257 atoms): 3,628 s on 8 vCPUs (AMD EPYC 9755).", "HSE06 relaxation and search for lower states of the perfect supercell, in the DFT code (256 atoms): 32 s on one H200.", "HSE06 relaxation and search for lower states, in the DFT code (257 atoms): 36 s on one H100.", "HSE06 saddle search and search for lower states, in the DFT code (257 atoms): 39 s on one H100.", "PBEsol relaxation and search for lower states of the perfect supercell, in the DFT code (256 atoms): 73 s on 8 vCPUs (AMD EPYC).", "PBEsol relaxation and search for lower states, in the DFT code (257 atoms): 127 s on 8 vCPUs (AMD EPYC 9755).", "PBEsol saddle search and search for lower states, in the DFT code (257 atoms): 202 s on 8 vCPUs (AMD EPYC 9755)."]}